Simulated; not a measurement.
{"formula": "Rb4Np3PuS8", "space_group": "R-3m", "property": "orbital make-up of the electronic states", "method": {"name": "r²SCAN+rVV10, with Löwdin's projections of the states", "program": "our DFT code", "known_error": "In our tests on 61 crystals, our DFT code and VASP agreed within 0.05 eV on a centre and 1 point on a share nine times in ten, but another choice of orbitals often changes a share by 10 to 60% of itself, and typically moves a centre by 0.1 eV, or by 0.3 for an early metal's d and 0.7 for a metal's p."}, "notes": ["Our DFT code projects the states on free atoms' orbitals, made orthogonal by Löwdin's method, and our own script averages over energy, so counts and shares are approximate.", "A shell's centre is the mean energy of the middle 80% of its filled states, over all its element's atoms, and its marks are the means around their 10% and 90% points. Its count includes its share of the bonds, so a formally empty shell has one too.", "Energies are from the valence-band top, and states are counted down to −12 eV, or −17 for Rb 4p, Np 6d, Pu 6d and S 3p. A shell may have gaps between its marks, so its centre is a mean and needn't be a level. Weight in a distant band can pull a mark far out, and the centre too.", "In reality the 5f states of Np and Pu are much changed by spin–orbit coupling and by correlation, which are left out, so their figures are only a rough guide.", "The shares of the highest filled and the lowest empty state are means over any states that are degenerate with them. Those within 0.3 eV can differ, since a flatter band nearby can outweigh that state.", "The rest of the states lies in shells that aren't named, such as most elements' outer s, or in no orbital, as between the atoms. Most metals' empty p shells aren't projected on, so their neighbours' counts and shares take in part of that weight.", "The d shells of Np and Pu are wide enough to take in part of the neighbours' states, so their weight in the filled states can be too high.", "These states are calculated without spin–orbit coupling, which would split Rb 4p.", "The remaining notes are on the crystal's structure and ground state.", "A partly filled 5f shell has several states in r²SCAN, and a calculation can end in one that is up to 0.1 eV per atom above the lowest, with another gap and another ranking of the magnetic orders.", "The ground state's moments on neptunium and plutonium are the spins alone, without the orbital moments that spin–orbit coupling brings. The real moments on neptunium and plutonium, and their order, may be quite different, or they may vanish.", "r²SCAN puts the filled 5f levels of neptunium and plutonium too high and the empty ones too low, so the real gap may be much wider than r²SCAN's.", "With spin–orbit coupling a gap in r²SCAN+rVV10 is usually too narrow, so it needn't be nearer the real one than the gap without.", "r²SCAN+rVV10 can choose the wrong magnetic order, or give one to a crystal that really has none."], "values": {"filled_shells": {"Rb 4p": {"electrons_per_atom": 6.0, "centre_eV": -11.8, "lower_mark_eV": -12.4, "upper_mark_eV": -11.6}, "Np 6d": {"electrons_per_atom": 1.9, "centre_eV": null, "lower_mark_eV": null, "upper_mark_eV": -2.5}, "Np 5f": {"electrons_per_atom": 4.2, "centre_eV": -0.52, "lower_mark_eV": -2.1, "upper_mark_eV": -0.2}, "Pu 6d": {"electrons_per_atom": 2.0, "centre_eV": null, "lower_mark_eV": null, "upper_mark_eV": -2.4}, "Pu 5f": {"electrons_per_atom": 5.3, "centre_eV": -0.86, "lower_mark_eV": -2.3, "upper_mark_eV": -0.3}, "S 3p": {"electrons_per_atom": 4.8, "centre_eV": -3.1, "lower_mark_eV": -4.1, "upper_mark_eV": -2.4}}, "shares_within_0.3_eV_of_the_valence_band_top_percent": {"Np 5f": 70, "Pu 5f": 17, "S 3p": 10, "Np 6d": 2, "Pu 6d": 1, "the rest": 1}, "shares_within_0.3_eV_of_the_conduction_band_bottom_percent": {"Pu 5f": 82, "S 3p": 6, "Np 6d": 5, "Np 5f": 3, "Pu 6d": 1, "the rest": 3}, "shares_of_the_highest_filled_state_percent": {"Np 5f": 77, "S 3p": 16, "Pu 5f": 6, "the rest": 1}, "shares_of_the_lowest_empty_state_percent": {"Pu 5f": 86, "Np 6d": 8, "S 3p": 3, "Np 5f": 1, "Pu 6d": 1, "the rest": 2}, "other_spins_edge_below_the_valence_band_top_eV": 0.19, "other_spins_edge_above_the_conduction_band_bottom_eV": 0.45, "top_and_bottom_have_opposite_spins": false}, "structure": {"cell": {"a": 8.343, "c": 22.773}, "sites": [["Rb", "3a", 0, 0, 0], ["Rb", "9e", 0.5, 0, 0], ["Np", "9d", 0.5, 0, 0.5], ["Pu", "3b", 0, 0, 0.5], ["S", "6c", 0, 0, 0.2326], ["S", "18h", 0.1665, 0.8335, 0.1012]], "relaxed_in": "r²SCAN+rVV10", "starting_structure": "a calculated one from the Alexandria database"}, "ground_state": {"method": "r²SCAN+rVV10", "program": "our DFT code", "energy_above_hull_meV_per_atom": 0, "magnetic_order": "ferrimagnetic"}, "notes_on_the_results": {"notes": ["Part of Np 6d lies far down, among the s bands, which pull its lower mark down to −12.9 eV, and can pull its centre too, which comes out at −4.73 eV, so neither is given as a value.", "Part of Pu 6d lies far down, among the s bands, which pull its lower mark down to −13.0 eV, and can pull its centre too, which comes out at −5.15 eV, so neither is given as a value.", "The highest energy at which Rb 4p holds most of the states is −11.28 eV, and the next band begins 6.45 eV above that."]}, "run_times": {"this_property": ["Our DFT code, r²SCAN+rVV10 single point with density of states (16 atoms, 5×5×5 k-mesh, 8×8×8 k-mesh for the density of states, spin-polarised): 16 min on 16 vCPUs (Intel Xeon)."]}}